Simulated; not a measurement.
{"formula": "Pd4CuZn8", "space_group": "Pmm2", "property": "optical response and colour of a metal", "method": {"name": "r²SCAN", "program": "dft", "known_error": "In our tests on 21 metals, its reflectance near 633 nm missed the measured one by 4 percentage points in the median, but by 19 to 28 in copper, TiN and AuAl₂, and in an earlier test by 38 in VN."}, "notes": ["The spectrum is that of independent particles, without local fields or spin–orbit coupling. The free electrons' damping isn't calculated, but taken as 0.1 eV. The transitions between bands are smeared by 0.1 eV, and their lifetimes, which would smooth peaks and dips, are left out.", "A reflectance is a flat surface's at normal incidence, and the colour is that of its mirror reflection in daylight. They and ε are means over polarisations. The film is free-standing and has that mean ε, and the sunlight is AM1.5G. The sphere is far smaller than the wavelength, and a value for a range is a mean over photon energy.", "The lowest plasmon is taken as the first energy at which ε₁ rises through zero with an ε₂ under 2, or under 5 if that zero is sharp. The strongest peak of energy loss can lie far higher. Over 8 eV ε₁ often grazes zero, so the plasmon can be many eV wide, and another zero could have counted. Its energy hasn't been tested against measurement."], "values": {"unscreened_plasma_energy_of_free_electrons_eV": 6.07, "least_unscreened_plasma_energy_over_polarisations_eV": 5.36, "polarisation_of_plasmon_and_onset": "along b", "lowest_plasmon_eV": 12.48, "interband_onset_eV": null, "reflectance_percent": {"450 nm": 55, "550 nm": 63, "633 nm": 71, "650 nm": 72}, "permittivity_at_633_nm": {"ε1": -13, "ε2": 12}, "interband_ε2": {"0.5 eV": 104, "0.75 eV": 64, "1 eV": 29, "1.25 eV": 20, "1.5 eV": 21, "2 eV": 11, "3 eV": 9.8, "5 eV": 6.0}, "plasmonic_quality_−ε1/ε2_at_633_nm": 1.1, "colour_CIELAB": {"L*": 84, "a*": 3, "b*": 8, "C*": 8}, "sunlight_absorbed_by_an_opaque_piece_percent": 29, "daylight_through_a_10_nm_film_percent": 34, "width_of_hyperbolic_range_eV": 0.0, "absorption_of_a_small_sphere_in_water_um2_per_um3": {"400 to 700 nm": 20, "700 to 1350 nm": 3.9}, "mean_interband_ε2_from_800_to_2500_nm": 41}, "structure": {"cell": {"a": 2.78, "b": 4.277, "c": 15.582}, "sites": [["Pd", "1a", 0, 0, 0], ["Pd", "1b", 0, 0.5, 0.1817], ["Pd", "1c", 0.5, 0, 0.4301], ["Pd", "1d", 0.5, 0.5, 0.6417], ["Cu", "1a", 0, 0, 0.7264], ["Zn", "1a", 0, 0, 0.2851], ["Zn", "1a", 0, 0, 0.5762], ["Zn", "1b", 0, 0.5, 0.4865], ["Zn", "1b", 0, 0.5, 0.7944], ["Zn", "1c", 0.5, 0, 0.1396], ["Zn", "1c", 0.5, 0, 0.8621], ["Zn", "1d", 0.5, 0.5, 0.0223], ["Zn", "1d", 0.5, 0.5, 0.3306]], "relaxed_in": "r²SCAN", "starting_structure": "a calculated one from the Alexandria database"}, "ground_state": {"method": "r²SCAN", "program": "dft", "energy_above_hull_meV_per_atom": 88, "magnetic_order": "none"}, "notes_on_the_results": {"notes": ["The free electrons' plasma energy is 6.07 eV (5.4 along a, 7.2 along b and 5.4 along c). The plasmon is given for light polarised along b, where the crystal conducts best. With the transitions between bands, the lowest plasmon lies at 12.48 eV, where that polarisation's ε₁ rises through zero and ε₂, with the free electrons' part, is 1.6.", "For light polarised along b, the ε₂ of the transitions between bands is already over 1 at 0.3 eV, the lowest energy that is looked at, so no onset is given. A clear window, in which it stays under 1 just above the plasmon, is looked for only where the plasmon lies under 5 eV.", "At 633 nm, by axis, ε is −2.1 + 13i along a, −15 + 7.3i along b and −21 + 14i along c. Depending on the polarisation, it reflects 50% along a, 82% along b and 80% along c, a contrast of 31 points by the unrounded values.", "The absorption of a small sphere of it in water has no strong, clear peak between 0.5 and 5 eV, but rises to 85 μm² per μm³ by 5 eV. The sphere's plasmon needs ε₁ near −3.5 and a small ε₂.", "From 2.19 eV to 3.00 eV, ε₁ is negative for one polarisation and positive for another. But to count as hyperbolic it has to be larger in size than ε₂ in both, and no such range is 0.05 eV wide. Within that stretch it comes nearest at 2.88 eV, where ε is 1.2 + 13i along a, −4.7 + 8.7i along b and −7.8 + 8.8i along c."]}, "run_times": {"this_property": ["r²SCAN single point with independent-particle optics (13 atoms, 308 k-points, 154-point k-mesh for the optics, 175 bands, k·p interpolation between the k-points): 5.2 min on 4 vCPUs (Intel Xeon)."]}}